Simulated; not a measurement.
{"formula": "PdGeS", "space_group": "Pca2_1", "property": "piezoelectric response", "method": {"name": "r²SCAN, from the Berry phases and stresses of strained cells, the Born charges and the vibrations at Γ, at 0 K", "program": "dft", "known_error": "In our tests of r²SCAN on three crystals like wurtzite, d₃₃ was 2 to 20% from the measured one, and a soft crystal's coefficients, or those whose electrons' and atoms' parts largely cancel, can be much further off."}, "notes": ["The coefficients are the independent ones of one domain, in Voigt's notation, with x along a and y in the plane of a and b. e is for a held strain, and d for a free crystal. Both change sign in the inverted crystal."], "caution": "The crystal's structure or ground state is in some doubt; see the notes after the results.", "values": {"largest_longitudinal_e_C_per_m2": 0.4, "largest_longitudinal_d_pC_per_N": 2.9, "largest_shear_d_pC_per_N": 5.2, "size_of_hydrostatic_d_pC_per_N": 0.9, "largest_longitudinal_g_mV_m_per_N": 10.5, "largest_thickness_coupling_k2_percent": 0.3, "largest_shear_thickness_coupling_k2_percent": 0.6, "largest_clamped_film_e31f_C_per_m2": 0.63, "largest_harvesting_figure_GPa": 1.4, "e_C_per_m2": {"e15": 0.27, "e24": 0.16, "e31": 0.58, "e32": -0.07, "e33": -0.18}, "d_pC_per_N": {"d15": 5.2, "d24": 3.2, "d31": 3.1, "d32": -0.8, "d33": -1.3}, "elastic_constants_GPa": {"C11": 234, "C12": 65.0, "C13": 61.0, "C22": 233, "C23": 54.3, "C33": 241, "C44": 48.8, "C55": 52.8, "C66": 50.5}}, "structure": {"cell": {"a": 5.909, "b": 5.969, "c": 5.872}, "sites": [["Pd", "4a", 0.0041, 0.2496, 0], ["Ge", "4a", 0.1089, 0.367, 0.3905], ["S", "4a", 0.1153, 0.8616, 0.1113]], "relaxed_in": "r²SCAN", "starting_structure": "a calculated one, made by putting other elements into a structure from the Materials Project or the Crystallography Open Database and relaxing it with the learned potential PET-OMat"}, "ground_state": {"method": "r²SCAN", "program": "dft", "energy_above_hull_meV_per_atom": 0, "magnetic_order": "none"}, "notes_on_the_results": {"notes": ["The longitudinal e is largest in size along (x, y, z) = (0.84, 0.00, 0.54), at +0.40 C/m². Of that, −0.27 comes from the electrons with the atoms held, and +0.67 from the atoms' shifts, to which the vibration at 208 cm⁻¹ (67% Ge, 18% S and 15% Pd, by kinetic energy) gives +0.39.", "A plate's most nearly longitudinal thickness vibration has a coupling k² of up to 0.3%, with the plate's normal along (x, y, z) = (0.83, 0.00, 0.56). Along it, the static permittivity with the cell held is 31.3, and the stiffness against stretching is 206 GPa. A shear thickness vibration's k² is up to 0.6%, with the normal along (x, y, z) = (0.50, 0.00, 0.87). Its motion is along (x, y, z) = (0.92, 0.00, −0.39), with an e of 0.37 C/m² in size and a stiffness at zero field of 77.0 GPa. The static permittivity along that normal is 31.8.", "In a film that its substrate holds in the plane, the transverse coefficient e₃₁,f, which is the charge on its faces for a stretch in the plane, is up to 0.63 C/m² in size, with the film's normal along c. With that normal, e₃₁,f is +0.63 C/m² for a stretch along (x, y, z) = (1.00, 0.00, 0.00), against −0.03 for one across that. Of the +0.63, −0.42 comes from the electrons with the atoms held, and +1.05 from the atoms' shifts, which follow the vibration at 198 cm⁻¹ (65% Ge, 19% S and 16% Pd, by kinetic energy). The harvesting figure e₃₁,f²/ε is up to 1.4 GPa, with the normal along c, where the film's relative permittivity is 32.0.", "In size, the largest longitudinal d is 2.9 pC/N, along (x, y, z) = (0.84, 0.00, 0.54). The largest voltage coefficient g of a plate with electrodes on its faces, which is d over the free crystal's permittivity, both along its normal, is 10.5 mV m/N, along (x, y, z) = (0.85, 0.00, 0.53). The largest shear coefficient of any cut is 5.2 pC/N in size, with the field along a, and the shear in a plane that contains the field. The hydrostatic coefficient, which is the polarisation that an equal pressure on all sides gives, is 0.9 pC/N in size. For a field along the polar axis, in whichever sense gives the larger result, the least of the three principal strain coefficients is −1.3 pC/N.", "The remaining notes are on the crystal's structure and ground state.", "In r²SCAN, a gap as narrow as this crystal's is often half the real one, or less."]}, "run_times": {"this_property": ["r²SCAN DFPT Γ-point phonons, permittivity and Born charges with their ground state (12 atoms, 200 k-points, 648-point k-mesh for the density and further k-points of its own for the field's response): 5.2 min on 16 vCPUs (Intel Xeon).", "r²SCAN single point with Berry-phase polarisation, 7 runs (12 atoms, 8×8×8 k-mesh): 14 to 43 s each on 16 vCPUs, summing to 3.0 min.", "Together these used 2.2 vCPU-hours."]}}